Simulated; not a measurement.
{"formula": "YbNi2P2", "space_group": "I4/mmm", "property": "plasma frequency and Fermi velocity", "method": {"name": "r²SCAN", "program": "The DFT code and BoltzTraP2 26.3.1", "known_error": "In our tests on 28 metals, its plasma frequencies missed the measured ones by 13% in the median and were mostly too high, most of all in the magnets Fe and FeSn, at 1.7 and 2.6 times the measured."}, "notes": ["BoltzTraP2 interpolated the bands from 264 irreducible k-points. The sums over the Fermi surface are at 300 K, without spin–orbit coupling. The plasma frequency is Drude's, unscreened. All electrons are taken to have one mean free path λ, which isn't calculated. Correlations that make electrons heavier are left out.", "The remaining notes are on the crystal's structure and ground state.", "r²SCAN binds trivalent Yb too weakly, by about 0.6 eV for each Yb atom beyond its usual error, and divalent YbCl₂ by 0.4, in our tests against measurement. It also puts Yb's filled 4f levels too high, which narrows the gap of a compound of divalent Yb or closes it."], "caution": "The crystal's structure or ground state is in some doubt; see the notes after the results.", "values": {"plasma_frequency_eV": 4.31, "rms_fermi_velocity_1e5_m_per_s": 4.28, "resistivity_times_mean_free_path_1e-16_ohm_m2": 11.6, "lowest_plasma_frequency_eV": 3.96, "highest_plasma_frequency_eV": 4.92, "resistivity_times_mean_free_path_along_best_axis_1e-16_ohm_m2": 9.08, "resistivity_times_mean_free_path_along_worst_axis_1e-16_ohm_m2": 13.5}, "structure": {"cell": {"a": 3.835, "c": 9.323}, "sites": [["Yb", "2a", 0, 0, 0], ["Ni", "4d", 0, 0.5, 0.25], ["P", "4e", 0, 0, 0.3775]], "relaxed_in": "r²SCAN", "starting_structure": "a calculated one from the Materials Project"}, "ground_state": {"method": "r²SCAN", "program": "dft", "energy_above_hull_meV_per_atom": 0, "magnetic_order": "none"}, "notes_on_the_results": {"notes": ["The plasma frequency is 3.96 eV in the ab plane and 4.92 along c, with a root mean square of 4.31.", "The resistivity times λ is 13.5 × 10⁻¹⁶ Ω m² in the ab plane and 9.08 along c, with a harmonic mean of 11.6.", "The remaining notes are on the crystal's structure and ground state.", "One compound that might be among its lowest competing phases, Yb₂Ni₇P₄ (structure by analogy, space group Pmn2_1, with 26 atoms in its primitive cell), went uncalculated, so the energy above the hull may be too low.", "Spin–orbit coupling takes the ground state's density of states at the Fermi level from 0.54 to 0.80 per eV per atom. So large a change may come from a sharp peak, and is then unreliable."]}, "run_times": {"this_property": ["r²SCAN single point with band energies, 3 runs (5 atoms, 600 k-points): from 10 s (bands at 108 k-points) to 16 s (bands at 320 k-points) on 4 vCPUs (AMD EPYC), summing to 37 s.", "BoltzTraP2, band interpolation and Boltzmann transport, 2 runs (5 atoms, 9 bands): 15 s (264 irreducible k-points) and 16 s (108 irreducible k-points) on 4 vCPUs (AMD EPYC).", "Together these used 4.5 vCPU-minutes."]}}